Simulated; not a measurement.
{"formula": "(N2H6)(C2O2N8)", "space_group": "P-1", "property": "relaxed structure and formation energy", "method": {"name": "r²SCAN+rVV10", "program": "dft", "known_error": "On molecular and organic crystals with hydrogen in our tests, none with a Hubbard U, it put 14 formation energies 0.1 eV per atom below their measured enthalpies, and made volumes 5% too small, on average. Its competing phases and elements may have used any of our builds. Put on one zero, their energies agreed within 0.13 meV per atom in nine of ten, but about one magnetic run in fifty ended in another state."}, "notes": ["The hull is built from a list of measured and predicted phases of these elements, in the same method. Most of those were relaxed by a learned potential and then loosely by DFT, which in a few left the potential's cell as it was.", "The formation energy leaves out zero-point energy, which matters with so much hydrogen, and in our tests those of compounds rich in N–H bonds lay 0.06 to 0.19 eV per atom below their measured enthalpies.", "The cohesive energy is relative to free atoms, and not to free molecules.", "An organic compound can lie far above the hull and still keep, since its bonds change only over high barriers.", "A label such as H1 counts that element's sites, in the structure's order.", "The formation energy is relative to graphite, H₂ molecules, O₂ molecules and N₂ molecules.", "Our list of phases has no other structure of this formula, so none was compared.", "In a crystal of molecules, the gap in r²SCAN+rVV10 was typically 35 to 45% narrower than by G₀W₀ in our tests."], "structure": {"cell": {"a": 4.753, "b": 5.79, "c": 6.663, "alpha": 97.56, "beta": 91.82, "gamma": 110}, "sites": [["C", "2i", 0.0792, 0.4172, 0.0118], ["H", "2i", 0.2298, 0.7827, 0.449], ["H", "2i", 0.3992, 0.2072, 0.5655], ["H", "2i", 0.4822, 0.8547, 0.665], ["O", "2i", 0.1283, 0.2871, 0.6606], ["N", "2i", 0.1652, 0.2892, 0.8554], ["N", "2i", 0.177, 0.366, 0.1844], ["N", "2i", 0.3156, 0.159, 0.9312], ["N", "2i", 0.3201, 0.2089, 0.1287], ["N", "2i", 0.453, 0.8704, 0.5107]], "relaxed_in": "r²SCAN+rVV10", "before_relaxation": {"source": "a measured one from the Crystallography Open Database", "space_group": "P-1", "cell": {"a": 4.751, "b": 5.91, "c": 6.702, "alpha": 98.68, "beta": 90.7, "gamma": 109.08}, "sites": [["C", "2i", 0.0798, 0.4174, 0.0111], ["H", "2i", 0.2683, 0.7997, 0.4544], ["H", "2i", 0.4241, 0.1958, 0.5487], ["H", "2i", 0.4532, 0.8626, 0.6421], ["O", "2i", 0.1199, 0.2754, 0.6593], ["N", "2i", 0.1593, 0.2852, 0.8557], ["N", "2i", 0.179, 0.3724, 0.1819], ["N", "2i", 0.3112, 0.1571, 0.9286], ["N", "2i", 0.3205, 0.2133, 0.1256], ["N", "2i", 0.4522, 0.8741, 0.5113]]}}, "values": {"formation_energy_eV_per_atom": 0.038, "energy_above_hull_meV_per_atom": 458, "cohesive_energy_eV_per_atom": 4.12, "band_gap_eV": 3.5, "gap_is_direct": false, "least_direct_gap_eV": 3.54, "density_g_per_cm3": 1.97, "volume_Å3_per_atom": 8.51, "magnetic_order": "none", "dimensions_of_bonding": 0, "is_polar": false, "nearest_neighbours_Å": {"H–N": 1.05, "O–N": 1.3, "N–N": 1.31, "C–N": 1.33}, "neighbours": {"C": "2 N at 1.33 and 1.35 Å and 1 C at 1.43 Å", "H1 and H2": "1 N at 1.05 to 1.06 Å, facing 1 O at 1.63 to 1.72 Å (N–H···O 166 to 170°)", "H3": "1 N at 1.05 Å, facing 1 N at 1.79 Å (N–H···N 151°)", "O": "1 N at 1.30 Å", "N1": "1 O at 1.30 Å, 1 N at 1.33 Å and 1 C at 1.35 Å", "N2": "1 C at 1.33 Å and 1 N at 1.33 Å (C–N–N 106°)", "N3 and N4": "2 N at 1.31 to 1.33 Å (106 to 112° apart)", "N5": "3 H (2 at 1.05 and 1 at 1.06 Å) and 1 N at 1.44 Å"}, "lowest_mixture_of_other_formulas": [{"formula": "NH4CH2O2N", "space_group": "Ibam", "share_of_atoms": 0.55, "formation_energy_eV_per_atom": -0.731, "structure_is_from": "the Materials Project"}, {"formula": "N2", "space_group": "P4_2/mnm", "share_of_atoms": 0.4, "formation_energy_eV_per_atom": -0.047, "structure_is_from": "the Materials Project"}, {"formula": "C", "share_of_atoms": 0.05}], "energy_above_that_mixture_meV_per_atom": 458}, "measured": ["Measured at 298 K: a = 4.751 Å, b = 5.910 Å, c = 6.702 Å, α = 98.68°, β = 90.70° and γ = 109.08° (Zhang et al., Dalton transactions, 2016; COD 7041111). The relaxed volume is 3.0% smaller. In the measured cell, the relaxed fractional coordinates put every atom but H within 0.07 Å of its measured place, and every H within 0.23 Å. A measured place of H is often rough, above all where it was found with X-rays, which hardly see H and put it too near the atom that it is bonded to.", "Measured: formation enthalpy 425.7 kJ/mol, or 0.2206 eV/atom (oxygen bomb combustion calorimetry).", "Measured: formation enthalpy 425.7 kJ/mol (oxygen bomb combustion calorimetry).", "Measured: formation enthalpy 0.2206 eV/atom (oxygen bomb combustion calorimetry).", "Measured: volume 8.73 Å³/atom (153 K, diffraction).", "Measured: volume 8.77 Å³/atom (298 K, diffraction)."], "notes_on_the_results": {"notes": ["DFT reaches this structure both by itself and after a learned potential has taken the relaxation's first steps. No distortion of lower symmetry was looked for, except any that an order of spins or orbitals brings, so the crystal may be unstable against one.", "The strongest bonds, judged by their lengths, form separate C₂O₂N₈ and N₂H₆ groups, and the shortest contact between those is H–O at 1.63 Å. Between atoms other than H it is O–N at 2.69 Å.", "No moments survive from a start with parallel spins.", "The band gap is indirect, from the zone-boundary point k = (0, 0, 0.5) to the zone-boundary point k = (0.5, 0, −0.5). The least direct gap lies at the zone-boundary point k = (0.5, 0, −0.5). Here k is in the reciprocal axes of the conventional cell."]}, "run_times": {"relaxation_and_ground_state": ["r²SCAN+rVV10 single point, 2 runs (20 atoms, 60 k-points, spin-polarised): 7 to 9 s each on 16 vCPUs (AMD EPYC).", "r²SCAN+rVV10 relaxation, 4 runs (20 atoms): from 7 s (48 k-points, 10 steps) to 17 s (60 k-points, 16 steps) on 16 vCPUs (AMD EPYC), summing to 45 s.", "r²SCAN+rVV10 single point with band energies, 2 runs (20 atoms, 60 k-points): 5 s (bands at 14 k-points) and 7 s (bands at 203 k-points) on 16 vCPUs (AMD EPYC).", "Together these used 19 vCPU-minutes."]}}